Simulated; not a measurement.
{"subject": "A step of wet etching: the Si–Si bond of SiH(OH)₂–SiH₃, attacked in water by HF, with 3 further water molecules", "context": "The cluster is a free molecule that stands for one site of silicon, with no lattice to hold it. The etchant is met in dilute HF. Clusters and etchants are crossed systematically, so this needn't be a workable etch, and one step's rate isn't a film's etch rate.", "cluster_smiles": "O[SiH:1](O)[SiH3:2]", "etchant_smiles": "[FH:3]", "numbered_atoms": "1 is the centre, 2 leaves it, and 3 or an atom like it attacks. Protons on N, O, S and halogens are free to move, so the names are of the starting forms.", "total_charge": 0, "method": {"search": "A learned potential (OrbMol-v2), with a correction for the solvent that we fitted to DFT, searched at random for the complexes, intermediates and saddles, with protons passing directly or by way of the other molecules. It kept only paths on which the named etchant breaks the named bond, though a water may bind the centre too, and which leave the cluster's other bonds whole. So an attack by another of the molecules, on another bond or on a capping group may be faster. Most of that search ran on a quicker network that we taught to copy the potential, which then refined the lowest. All structures are closed shells, so no path by way of radicals, or of the solid's own electrons and holes, was searched.", "structures_and_vibrations": "B3LYP-D4 in PySCF, in a C-PCM continuum of water with SMD's radii (but at least 2 Å for metals), then converged the lowest candidates, followed each saddle downhill to both its ends by relaxations in short steps, and gave the vibrations, by differences of its forces. Its basis is def2-SVP on H to F, and def2-TZVP on heavier atoms without the main groups' f functions, with diffuse functions on N, chalcogens and halogens. Every structure, vibration and energy here is from DFT or beyond. ", "energies": "Final energies are single points by PySCF, in the def2-TZVPD basis with density fitting, in SMD's continuum of water at 25 °C, with SMD18's radii for Br and I and at least 2 Å for each metal. Elements past Kr have def2's scalar-relativistic core potentials, and there is no other relativity, no spin–orbit coupling and no counterpoise correction. The second continuum is C-PCM, with 1.2 times the van der Waals radii (1.32 Å for H, and at least 2.4 Å for metals) and no surface tensions. The values in a vacuum are on the same structures. There most ions with two or more negative charges don't bind their last electrons, which only the basis holds in. CCSD(T) is a composite estimate of its basis limit in a vacuum, with ωB97M-V's solvation energy added: Hartree–Fock in quadruple zeta, MP2's correlation extrapolated from triple and quadruple zeta (both by PySCF), and Psi4's DLPNO-CCSD(T) less its local MP2 in triple zeta, with its normal cut-offs, but for a tight one on pairs and looser ones on triples. The bases are jun-cc-pV(n+d)Z for H, B to F and Al to Cl, cc-pwCVnZ for the d block, and aug-cc-pwCVnZ less its highest diffuse shell for the heavier p block, with core potentials from Cu on. The d block's outer cores and the heavier p block's d shells are correlated, and other cores are frozen. On 14 small reactions of ours, the local approximation was 0.014 eV (0.6% of their mean size) from canonical CCSD(T) on average, and at most 0.04 eV (3%), and bound every complex a little too weakly.", "charges_and_bond_orders": "Charges, Wiberg's bond orders (both in intrinsic atomic orbitals) and frontier levels are ωB97M-V's in SMD. Atoms are numbered by their lines in that point's own structure, and angles are in degrees.", "free_energies": "A free energy adds to each method's energy the zero-point and thermal terms of a rigid rotor and harmonic oscillator, with Grimme's free-rotor entropy for soft modes, at 1 mol/L. Each state is the lowest arrangement that was found for it, with no symmetry number or entropy of conformers, so values are for one bond. Changes of conformer and of hydrogen bonds, the moves of protons away from an intermediate's centre or within the reactants' and products' complexes, and a metal's uptake of water are all taken to be fast.", "barriers_and_rates": "The barrier is the largest rise in free energy along the path, from the separate reactants, their complex, or any intermediate that is reached before that rise's top. B3LYP-D4, with estimated thermal terms, judges which minima off the path are so reached. But where such a minimum seemed deep enough to raise the barrier, and its way in lay within about 30 kJ/mol of that top, ωB97M-V at 25 °C settles it for all methods. Every method's barrier is along the path that is lowest by ωB97M-V, which needn't be its own lowest. Rates are Eyring's, with no tunnelling or recrossing. The continuum is that of pure water at 25 °C at every temperature, which is a rough stand-in for a hot or concentrated bath, and its own entropy is counted in the energy. Bringing molecules together costs a gas's entropy here, so a barrier from the separate reactants probably grows too fast with temperature, by roughly 15 kJ/mol in 100 K, and these rates give no reliable activation energy."}, "known_errors": "These calculations missed their check against measurements, in every method. On 31 measured rates of molecules in water, ωB97M-V's barriers are 13 kJ/mol (17%) off on average, which is over a hundredfold in rate. It orders 49 of 53 clearly different pairs of molecules' rates rightly, but its differences are about as far off as the measured ones are large. Against 19 etch rates of Si, Ge and their compounds, each taken as one site's barrier, it's 27 kJ/mol (30%) off, and orders only 16 of 21 clear pairs rightly, so it doesn't predict selectivities. Its 22 activation energies are 30 kJ/mol (51%) too low on average. No molecule tested an oxidation, fluoride's attack on Si, or any bond of Si or Ge but Si–O, and nothing tested HfO₂, ZrO₂, a low-k film or any III–V compound but AlN. For Si–Si and Si–H bonds, ωB97M-V's barriers are 4 kJ/mol (5%) off on average against five etch rates of silicon, in baths with no oxidant. In our own tests, three new searches in place of the one, with an earlier and less thorough way of following them up, moved 102 barriers by 4 kJ/mol (6%) on average, 13 of them by over 10, and by at most 26. Converging and vibrating the structures again in a triple-zeta basis on every atom moved 21 smaller cases' barriers by 1.2 kJ/mol (1.4%) on average, and by at most 4. The forces leave out the grid's response. Adding it, on a finer grid, moved 34 structures' free energies by 0.3 kJ/mol on average (0.4% of a typical barrier), and by at most 3.", "separate_reactants": {"about": "The zero of every level is the cluster alone at 1 mol/L, and the etchant together with its waters at 1 mol/L, each in the continuum.", "cluster": {"centre": "Si2", "centre's_charge": 1.24, "centre's_neighbours": [{"atoms": "Si2–Si4", "group": "SiH₃, which leaves", "length_ang": 2.342, "bond_order": 0.96, "charge": 0.35}, {"atoms": "Si2–O1", "group": "OH", "length_ang": 1.658, "bond_order": 0.75, "charge": -0.92, "hydrogen_bonds_accepted": 0, "angle_from_the_leaving_atom": 106}, {"atoms": "Si2–O3", "group": "OH", "length_ang": 1.658, "bond_order": 0.75, "charge": -0.92, "hydrogen_bonds_accepted": 0, "angle_from_the_leaving_atom": 106}, {"atoms": "Si2–H6", "group": "H", "length_ang": 1.486, "bond_order": 0.87, "charge": -0.21, "angle_from_the_leaving_atom": 115}], "highest_filled_eV": -10.141, "lowest_empty_eV": 0.832}, "etchant_with_its_waters": {"molecules": "HF + 3 H₂O", "highest_filled_eV": -11.694}}, "mechanism": "associative: the centre takes a new group, and the bond breaks afterwards", "lowest_path_found": [{"point": "the reactants' complex", "molecules": "Si₂H₆O₂ + HF + 3 H₂O", "free_energy_at_25_C_kJ_per_mol": {"ωB97M-V": 21.3, "PBE0-D3(BJ)": 16.5, "r²SCAN-D4": 14.3, "LC-ωPBE-D3(BJ)": 21.9, "CCSD(T)": 23.7, "ωB97M-V in C-PCM": 21.6}, "energy_without_thermal_terms_by_ωB97M-V_kJ_per_mol": -33.5, "centre": "Si2", "centre's_charge": 1.23, "centre's_neighbours": [{"atoms": "Si2–Si4", "group": "SiH₃, which leaves", "length_ang": 2.352, "bond_order": 0.93, "charge": 0.31}, {"atoms": "Si2–O1", "group": "OH", "length_ang": 1.66, "bond_order": 0.74, "charge": -0.9, "hydrogen_bonds_accepted": 1, "angle_from_the_leaving_atom": 106}, {"atoms": "Si2–O3", "group": "OH", "length_ang": 1.649, "bond_order": 0.78, "charge": -0.93, "hydrogen_bonds_accepted": 0, "angle_from_the_leaving_atom": 113}, {"atoms": "Si2–H10", "group": "H", "length_ang": 1.484, "bond_order": 0.87, "charge": -0.2, "angle_from_the_leaving_atom": 113}]}, {"point": "saddle 1", "what": "Between the two ends of its descents, Si2–F5 forms and H18 moves from F5 to O8.", "unstable_mode_per_cm": "139i", "that_mode_mostly_changes": ["Si2–F5", "F5–H18"], "free_energy_at_25_C_kJ_per_mol": {"ωB97M-V": 50.6, "PBE0-D3(BJ)": 51.6, "r²SCAN-D4": 46.4, "LC-ωPBE-D3(BJ)": 52.8, "CCSD(T)": 60.7, "ωB97M-V in C-PCM": 57.9}, "energy_without_thermal_terms_by_ωB97M-V_kJ_per_mol": -6.0, "centre": "Si2", "centre's_charge": 1.24, "centre's_neighbours": [{"atoms": "Si2–Si4", "group": "SiH₃, which leaves", "length_ang": 2.343, "bond_order": 0.93, "charge": 0.31}, {"atoms": "Si2–O1", "group": "OH", "length_ang": 1.692, "bond_order": 0.68, "charge": -0.88, "hydrogen_bonds_accepted": 1, "angle_from_the_leaving_atom": 114}, {"atoms": "Si2–O3", "group": "OH", "length_ang": 1.707, "bond_order": 0.67, "charge": -0.94, "hydrogen_bonds_accepted": 0, "angle_from_the_leaving_atom": 104}, {"atoms": "Si2–F5", "group": "F", "length_ang": 2.206, "bond_order": 0.2, "charge": -0.64, "hydrogen_bonds_accepted": 1, "angle_from_the_leaving_atom": 78}, {"atoms": "Si2–H10", "group": "H", "length_ang": 1.475, "bond_order": 0.87, "charge": -0.2, "angle_from_the_leaving_atom": 121}], "other_changing_bonds": [{"atoms": "F5–H18", "length_ang": 1.293, "bond_order": 0.28}, {"atoms": "O8–H18", "length_ang": 1.091, "bond_order": 0.55}]}, {"point": "intermediate 1", "what": "an adduct", "molecules": "Si₂H₆O₂F⁻ + H₃O⁺ + 2 H₂O", "free_energy_at_25_C_kJ_per_mol": {"ωB97M-V": 45.6, "PBE0-D3(BJ)": 44.6, "r²SCAN-D4": 39.8, "LC-ωPBE-D3(BJ)": 47.5, "CCSD(T)": 55.3, "ωB97M-V in C-PCM": 52.8}, "energy_without_thermal_terms_by_ωB97M-V_kJ_per_mol": -18.5, "centre": "Si2", "centre's_charge": 1.28, "centre's_neighbours": [{"atoms": "Si2–Si4", "group": "SiH₃, which leaves", "length_ang": 2.357, "bond_order": 0.9, "charge": 0.28}, {"atoms": "Si2–O1", "group": "OH", "length_ang": 1.783, "bond_order": 0.55, "charge": -0.91, "hydrogen_bonds_accepted": 1, "angle_from_the_leaving_atom": 92}, {"atoms": "Si2–O3", "group": "OH", "length_ang": 1.726, "bond_order": 0.62, "charge": -0.85, "hydrogen_bonds_accepted": 1, "angle_from_the_leaving_atom": 117}, {"atoms": "Si2–F5", "group": "F", "length_ang": 1.787, "bond_order": 0.42, "charge": -0.68, "hydrogen_bonds_accepted": 0, "angle_from_the_leaving_atom": 86}, {"atoms": "Si2–H10", "group": "H", "length_ang": 1.49, "bond_order": 0.85, "charge": -0.23, "angle_from_the_leaving_atom": 126}]}, {"point": "saddle 2", "what": "Between the two ends of its descents, Si2–Si4 breaks, H9 moves from O1 to Si4, H15 moves from O7 to O6 and H16 moves from O6 to O1.", "unstable_mode_per_cm": "120i", "that_mode_mostly_changes": ["Si4–H9", "Si2–Si4"], "free_energy_at_25_C_kJ_per_mol": {"ωB97M-V": 68.4, "PBE0-D3(BJ)": 69.9, "r²SCAN-D4": 64.4, "LC-ωPBE-D3(BJ)": 87.6, "CCSD(T)": 80.1, "ωB97M-V in C-PCM": 75.6}, "energy_without_thermal_terms_by_ωB97M-V_kJ_per_mol": 20.7, "centre": "Si2", "centre's_charge": 1.68, "centre's_neighbours": [{"atoms": "Si2–Si4", "group": "SiH₃, which leaves", "length_ang": 3.299, "bond_order": 0.19, "charge": -0.28}, {"atoms": "Si2–O1", "group": "OH", "length_ang": 1.65, "bond_order": 0.72, "charge": -0.88, "hydrogen_bonds_accepted": 1, "angle_from_the_leaving_atom": 78}, {"atoms": "Si2–O3", "group": "OH", "length_ang": 1.651, "bond_order": 0.72, "charge": -0.87, "hydrogen_bonds_accepted": 1, "angle_from_the_leaving_atom": 79}, {"atoms": "Si2–F5", "group": "F", "length_ang": 1.626, "bond_order": 0.6, "charge": -0.6, "hydrogen_bonds_accepted": 0, "angle_from_the_leaving_atom": 177}, {"atoms": "Si2–H10", "group": "H", "length_ang": 1.463, "bond_order": 0.84, "charge": -0.2, "angle_from_the_leaving_atom": 78}], "other_changing_bonds": [{"atoms": "Si4–H9", "length_ang": 2.632, "bond_order": 0.06}, {"atoms": "O6–H15", "length_ang": 1.442, "bond_order": 0.24}, {"atoms": "O7–H15", "length_ang": 1.058, "bond_order": 0.59}], "other_imaginary_modes_counted_as_real_per_cm": ["15i"]}, {"point": "the products' complex", "molecules": "SiH₃O₂F + SiH₄ + 3 H₂O", "free_energy_at_25_C_kJ_per_mol": {"ωB97M-V": -120.9, "PBE0-D3(BJ)": -99.0, "r²SCAN-D4": -114.2, "LC-ωPBE-D3(BJ)": -104.3, "CCSD(T)": -117.9, "ωB97M-V in C-PCM": -117.9}, "energy_without_thermal_terms_by_ωB97M-V_kJ_per_mol": -169.3, "centre": "Si2", "centre's_charge": 1.72, "centre's_neighbours": [{"atoms": "Si2–Si4", "group": "SiH₄, which leaves", "length_ang": 4.265, "bond_order": 0, "charge": 0.57}, {"atoms": "Si2–O1", "group": "OH", "length_ang": 1.62, "bond_order": 0.81, "charge": -0.93, "hydrogen_bonds_accepted": 0}, {"atoms": "Si2–O3", "group": "OH", "length_ang": 1.621, "bond_order": 0.81, "charge": -0.94, "hydrogen_bonds_accepted": 0}, {"atoms": "Si2–F5", "group": "F", "length_ang": 1.635, "bond_order": 0.59, "charge": -0.59, "hydrogen_bonds_accepted": 0}, {"atoms": "Si2–H10", "group": "H", "length_ang": 1.464, "bond_order": 0.87, "charge": -0.2}]}], "barrier": {"at_25_C_kJ_per_mol": {"ωB97M-V": 68.4, "PBE0-D3(BJ)": 69.9, "r²SCAN-D4": 64.4, "LC-ωPBE-D3(BJ)": 87.6, "CCSD(T)": 80.1, "ωB97M-V in C-PCM": 75.6}, "range_over_the_methods_kJ_per_mol": 23.2, "that_range_as_percent_of_ωB97M-V's_barrier": 34, "by_ωB97M-V_it_runs": "from the separate reactants to saddle 2", "its_parts_by_ωB97M-V_kJ_per_mol": {"energy_in_a_vacuum": 74.6, "the_continuum": -53.9, "zero_point_energy": 2.8, "thermal_enthalpy": 0.3, "minus_T_times_entropy": 44.5}, "the_same_rise_by_the_structures'_B3LYP-D4_kJ_per_mol": 85.0}, "rates": [{"celsius": 25, "barrier_by_ωB97M-V_kJ_per_mol": 68.4, "log10_of_the_rate_per_second_with_1_mol_per_L_of_etchant": {"ωB97M-V": 0.8, "PBE0-D3(BJ)": 0.5, "r²SCAN-D4": 1.5, "LC-ωPBE-D3(BJ)": -2.6, "CCSD(T)": -1.2, "ωB97M-V in C-PCM": -0.5}, "log10_of_the_dilute_rate_constant_from_the_separate_reactants_by_ωB97M-V_L_per_mol_s": 0.8}, {"celsius": 80, "barrier_by_ωB97M-V_kJ_per_mol": 77.6, "log10_of_the_rate_per_second_with_1_mol_per_L_of_etchant": {"ωB97M-V": 1.4, "PBE0-D3(BJ)": 1.2, "r²SCAN-D4": 2.0, "LC-ωPBE-D3(BJ)": -1.4, "CCSD(T)": -0.3, "ωB97M-V in C-PCM": 0.3}}], "another_path": {"mechanism": "associative: the centre takes a new group, and the bond breaks afterwards", "points": ["the reactants' complex", "saddle 1", "intermediate 1", {"point": "saddle 3", "what": "Between the two ends of its descents, Si2–Si4 breaks.", "unstable_mode_per_cm": "144i", "that_mode_mostly_changes": ["Si2–Si4"], "free_energy_at_25_C_kJ_per_mol": {"ωB97M-V": 77.5, "PBE0-D3(BJ)": 76.9, "r²SCAN-D4": 70.0, "LC-ωPBE-D3(BJ)": 94.3, "CCSD(T)": 89.8, "ωB97M-V in C-PCM": 89.9}, "energy_without_thermal_terms_by_ωB97M-V_kJ_per_mol": 17.2, "centre": "Si2", "centre's_charge": 1.61, "centre's_neighbours": [{"atoms": "Si2–Si4", "group": "SiH₃, which leaves", "length_ang": 3.022, "bond_order": 0.32, "charge": -0.22}, {"atoms": "Si2–O1", "group": "OH", "length_ang": 1.667, "bond_order": 0.7, "charge": -0.88, "hydrogen_bonds_accepted": 1, "angle_from_the_leaving_atom": 88}, {"atoms": "Si2–O3", "group": "OH", "length_ang": 1.66, "bond_order": 0.72, "charge": -0.88, "hydrogen_bonds_accepted": 1, "angle_from_the_leaving_atom": 88}, {"atoms": "Si2–F5", "group": "F", "length_ang": 1.645, "bond_order": 0.56, "charge": -0.62, "hydrogen_bonds_accepted": 0, "angle_from_the_leaving_atom": 171}, {"atoms": "Si2–H10", "group": "H", "length_ang": 1.469, "bond_order": 0.83, "charge": -0.19, "angle_from_the_leaving_atom": 71}]}, {"point": "intermediate 2", "what": "an intermediate with the bond broken and a new group on the centre", "molecules": "SiH₃O₂F + SiH₃⁻ + H₃O⁺ + 2 H₂O", "free_energy_at_25_C_kJ_per_mol": {"ωB97M-V": 54.3, "PBE0-D3(BJ)": 52.7, "r²SCAN-D4": 43.1, "LC-ωPBE-D3(BJ)": 72.6, "CCSD(T)": 67.0, "ωB97M-V in C-PCM": 66.2}, "energy_without_thermal_terms_by_ωB97M-V_kJ_per_mol": 7.3, "centre": "Si2", "centre's_charge": 1.72, "centre's_neighbours": [{"atoms": "Si2–Si4", "group": "SiH₃, which leaves", "length_ang": 4.169, "bond_order": 0, "charge": -0.2}, {"atoms": "Si2–O1", "group": "OH", "length_ang": 1.626, "bond_order": 0.8, "charge": -0.93, "hydrogen_bonds_accepted": 0, "angle_from_the_leaving_atom": 92}, {"atoms": "Si2–O3", "group": "OH", "length_ang": 1.626, "bond_order": 0.79, "charge": -0.92, "hydrogen_bonds_accepted": 1, "angle_from_the_leaving_atom": 43}, {"atoms": "Si2–F5", "group": "F", "length_ang": 1.625, "bond_order": 0.6, "charge": -0.6, "hydrogen_bonds_accepted": 0, "angle_from_the_leaving_atom": 82}, {"atoms": "Si2–H10", "group": "H", "length_ang": 1.466, "bond_order": 0.86, "charge": -0.2, "angle_from_the_leaving_atom": 153}], "imaginary_modes_counted_as_real_per_cm": ["14i"]}, {"point": "saddle 4", "what": "Between the two ends of its descents, H16 moves from O7 to O6 and H17 moves from O6 to Si4.", "unstable_mode_per_cm": "422i", "that_mode_mostly_changes": ["O6–H16", "O7–H16"], "free_energy_at_25_C_kJ_per_mol": {"ωB97M-V": 53.8, "PBE0-D3(BJ)": 50.6, "r²SCAN-D4": 41.7, "LC-ωPBE-D3(BJ)": 69.7, "CCSD(T)": 66.0, "ωB97M-V in C-PCM": 68.4}, "energy_without_thermal_terms_by_ωB97M-V_kJ_per_mol": 6.3, "note": "By ωB97M-V, with the thermal terms, it lies under a neighbouring minimum, and so is no barrier from that side.", "centre": "Si2", "centre's_charge": 1.73, "centre's_neighbours": [{"atoms": "Si2–Si4", "group": "SiH₃, which leaves", "length_ang": 4.449, "bond_order": 0, "charge": -0.22}, {"atoms": "Si2–O1", "group": "OH", "length_ang": 1.624, "bond_order": 0.8, "charge": -0.92, "hydrogen_bonds_accepted": 0, "angle_from_the_leaving_atom": 39}, {"atoms": "Si2–O3", "group": "OH", "length_ang": 1.621, "bond_order": 0.81, "charge": -0.93, "hydrogen_bonds_accepted": 0, "angle_from_the_leaving_atom": 81}, {"atoms": "Si2–F5", "group": "F", "length_ang": 1.626, "bond_order": 0.6, "charge": -0.6, "hydrogen_bonds_accepted": 0, "angle_from_the_leaving_atom": 105}, {"atoms": "Si2–H10", "group": "H", "length_ang": 1.464, "bond_order": 0.87, "charge": -0.2, "angle_from_the_leaving_atom": 141}], "other_changing_bonds": [{"atoms": "O6–H16", "length_ang": 1.24, "bond_order": 0.39}, {"atoms": "O6–H17", "length_ang": 1.021, "bond_order": 0.68}, {"atoms": "O7–H16", "length_ang": 1.179, "bond_order": 0.45}]}, "the products' complex"], "barrier_at_25_C_kJ_per_mol": {"ωB97M-V": 77.5, "PBE0-D3(BJ)": 76.9, "r²SCAN-D4": 70.0, "LC-ωPBE-D3(BJ)": 94.3, "CCSD(T)": 89.8, "ωB97M-V in C-PCM": 89.9}}, "other_minima": [{"point": "intermediate 3", "what": "an adduct", "molecules": "Si₂H₇O₂F + 3 H₂O", "free_energy_at_25_C_kJ_per_mol": {"ωB97M-V": 11.3, "PBE0-D3(BJ)": 15.9, "r²SCAN-D4": 12.9, "LC-ωPBE-D3(BJ)": 15.4, "CCSD(T)": 15.3, "ωB97M-V in C-PCM": 12.2}, "energy_without_thermal_terms_by_ωB97M-V_kJ_per_mol": -46.4, "centre": "Si2", "centre's_charge": 1.27, "centre's_neighbours": [{"atoms": "Si2–Si4", "group": "SiH₃, which leaves", "length_ang": 2.351, "bond_order": 0.92, "charge": 0.31}, {"atoms": "Si2–O1", "group": "OH₂", "length_ang": 1.992, "bond_order": 0.35, "charge": -0.73, "hydrogen_bonds_accepted": 0, "angle_from_the_leaving_atom": 87}, {"atoms": "Si2–O3", "group": "OH", "length_ang": 1.691, "bond_order": 0.69, "charge": -0.88, "hydrogen_bonds_accepted": 1, "angle_from_the_leaving_atom": 119}, {"atoms": "Si2–F5", "group": "F", "length_ang": 1.716, "bond_order": 0.48, "charge": -0.66, "hydrogen_bonds_accepted": 0, "angle_from_the_leaving_atom": 95}, {"atoms": "Si2–H10", "group": "H", "length_ang": 1.479, "bond_order": 0.86, "charge": -0.21, "angle_from_the_leaving_atom": 122}], "imaginary_modes_counted_as_real_per_cm": ["95i"]}], "net_reaction": {"about": "That bond's reaction with the neutral reagent, between separate molecules in the continuum with no explicit water, each at 1 mol/L but for water, which is pure. Against eight measured equilibria, ωB97M-V's net reactions are 28 kJ/mol (109%) too favourable for the four in which HF replaces a borate's OH, and 6 (47%) off on average for the rest. Against the NBS tables (Wagman et al., J. Phys. Chem. Ref. Data 11, Suppl. 2, 1982), ωB97M-V in SMD hydrates a lone HF 14 kJ/mol (43%) too weakly, and a water 4 kJ/mol (16%) too strongly, which by itself makes the side with HF too high.", "smiles": "F + O[SiH](O)[SiH3] >> O[SiH](O)F + [SiH4]", "free_energy_at_25_C_kJ_per_mol": {"ωB97M-V": -168.2, "PBE0-D3(BJ)": -146.7, "r²SCAN-D4": -164.7, "LC-ωPBE-D3(BJ)": -153.0, "CCSD(T)": -164.0, "ωB97M-V in C-PCM": -169.7}, "energy_without_thermal_terms_by_ωB97M-V_kJ_per_mol": -161.4}, "other_saddles_or_held_points": {"about": "These are the structures' own B3LYP-D4 energies, with no thermal terms, above the reactants' complex. None is on the paths above.", "list": [{"between": ["the reactants' complex", "intermediate 3"], "is_a_saddle": true, "energy_kJ_per_mol": 51.1, "changing_bonds_ang": ["Si–F 1.92", "O–H 1.56", "F–H 1.49", "O–H 1.18", "O–H 1.24", "O–H 1.02"]}, {"between": ["intermediate 3", "intermediate 2"], "is_a_saddle": true, "energy_kJ_per_mol": 86.7, "changing_bonds_ang": ["Si–Si 3.24", "O–H 1.54", "O–H 1.03"]}]}, "starts_in_the_search": 8549, "series": ["Si–SiH₃, with H or OH on the centre, in which what changes is the number of OH groups on the centre", "SiH(OH)₂–SiH₃ with each etchant"], "structures_ang": {"the separate cluster": ["O -0.580 -1.739 -0.447", "Si -0.658 -0.163 0.062", "O -0.784 -0.036 1.710", "Si 1.394 0.815 -0.506", "H -1.400 -2.255 -0.507", "H -1.851 0.473 -0.554", "H -1.647 -0.178 2.130", "H 1.439 2.221 -0.027", "H 2.509 0.057 0.121", "H 1.578 0.806 -1.981"], "the reactants' complex": ["O -0.032 1.250 -0.349", "Si -1.140 0.504 -1.334", "O -0.582 -0.950 -1.877", "Si -3.098 0.300 -0.047", "F 0.327 -2.689 -0.039", "O 1.850 -1.268 1.110", "O 2.596 0.618 -0.774", "O 0.168 0.474 2.302", "H 0.927 1.140 -0.571", "H -1.347 1.294 -2.573", "H -0.311 -1.633 -1.220", "H -3.495 1.609 0.537", "H -2.886 -0.667 1.063", "H -4.217 -0.195 -0.894", "H 0.564 1.160 2.859", "H 2.234 -0.663 0.430", "H 1.286 -0.667 1.671", "H 2.823 0.305 -1.665", "H 3.294 1.250 -0.539", "H 1.015 -2.070 0.482", "H 0.024 0.900 1.425"], "saddle 1": ["O -1.667 -0.112 -1.405", "Si -1.220 -1.599 -0.731", "O -1.340 -2.628 -2.088", "Si 1.035 -1.727 -0.110", "F -1.189 -0.428 1.137", "O 2.191 1.614 2.253", "O -0.271 2.216 -1.183", "O -0.278 1.763 1.365", "H -1.992 -0.201 -2.315", "H -2.273 -2.256 0.066", "H -0.660 -2.531 -2.773", "H 1.859 -2.451 -1.121", "H 1.186 -2.461 1.177", "H 1.641 -0.379 0.062", "H -0.794 1.391 -1.353", "H 2.599 0.819 1.874", "H 2.252 1.492 3.214", "H -0.687 0.754 1.292", "H -0.833 2.947 -1.483", "H 0.664 1.702 1.721", "H -0.223 2.074 0.400"], "intermediate 1": ["O -0.156 -2.052 -0.557", "Si -1.492 -0.908 -0.853", "O -0.486 0.086 -1.842", "Si -1.647 -0.356 1.433", "F -2.823 0.255 -1.110", "O 0.958 2.837 0.815", "O 2.097 -1.201 0.531", "O 1.688 0.928 -0.786", "H 0.071 -2.593 -1.329", "H -2.302 -1.930 -1.574", "H -0.970 0.836 -2.223", "H -0.686 -1.048 2.340", "H -3.012 -0.628 1.972", "H -1.420 1.110 1.620", "H 0.824 0.623 -1.258", "H 0.207 2.537 1.354", "H 1.641 3.091 1.457", "H 1.267 -1.626 0.153", "H 2.840 -1.740 0.218", "H 1.973 0.106 -0.221", "H 1.428 1.672 -0.142"], "saddle 2": ["O -0.375 -1.379 0.904", "Si -1.599 -0.419 0.355", "O -1.211 0.682 -0.813", "Si -1.117 -2.416 -2.227", "F -1.767 0.582 1.625", "O 1.789 -0.333 2.188", "O 2.386 1.844 1.115", "O 0.500 2.752 -0.265", "H -0.167 -2.032 0.197", "H -2.914 -1.043 0.206", "H -1.028 0.313 -1.695", "H -0.108 -3.317 -2.928", "H -1.244 -1.373 -3.340", "H -2.376 -3.206 -2.558", "H 2.119 0.924 1.564", "H 1.002 -0.743 1.748", "H 1.534 -0.205 3.116", "H 1.585 2.218 0.539", "H 3.140 1.685 0.519", "H 0.002 3.429 0.221", "H -0.152 2.038 -0.474"], "the products' complex": ["O 0.838 -0.099 -1.687", "Si 1.882 -0.835 -0.691", "O 1.939 -0.275 0.829", "Si 0.223 3.078 -0.343", "F 1.440 -2.407 -0.608", "O -1.321 -2.404 0.604", "O -1.768 -0.369 -1.223", "O -0.315 -0.407 2.247", "H -0.150 -0.154 -1.527", "H 3.225 -0.782 -1.272", "H 1.111 -0.280 1.393", "H -0.048 4.445 0.173", "H -0.462 2.090 0.523", "H 1.685 2.835 -0.330", "H -0.835 0.392 2.069", "H -0.294 2.974 -1.728", "H -1.953 -3.093 0.864", "H -0.543 -2.877 0.260", "H -1.751 -1.101 -0.564", "H -2.127 0.393 -0.742", "H -0.775 -1.124 1.753"], "saddle 3": ["O -0.444 -1.056 1.373", "Si -1.459 0.183 0.911", "O -0.763 1.471 0.129", "Si -1.753 -1.171 -1.774", "F -1.543 0.906 2.385", "O 2.144 -0.287 1.122", "O 1.733 2.218 1.145", "O 1.754 -0.823 -1.336", "H -0.360 -1.752 0.700", "H -2.877 -0.121 0.681", "H -0.586 1.316 -0.813", "H -1.140 -1.715 -3.053", "H -2.821 -0.274 -2.368", "H -2.608 -2.359 -1.381", "H 0.802 2.158 0.828", "H 1.269 -0.625 1.460", "H 2.076 0.747 1.199", "H 2.085 -0.492 0.106", "H 1.687 2.629 2.023", "H 0.770 -0.834 -1.393", "H 2.034 -0.120 -1.946"], "intermediate 2": ["O 0.808 -1.282 1.752", "Si 2.057 -1.072 0.734", "O 1.659 -0.357 -0.671", "Si 0.577 2.622 -0.510", "F 3.155 -0.133 1.480", "O -0.404 -1.347 -2.103", "O -2.306 -1.035 -0.570", "O -1.369 0.331 1.412", "H -2.615 -1.896 -0.236", "H 2.708 -2.365 0.504", "H 1.341 0.659 -0.655", "H 1.394 3.780 0.039", "H -0.098 3.346 -1.663", "H -0.588 2.734 0.483", "H -1.980 0.496 2.149", "H 0.409 -1.030 -1.623", "H -0.248 -2.283 -2.307", "H 0.022 -0.683 1.702", "H -1.466 -1.206 -1.244", "H -1.977 -0.494 0.232", "H -1.080 1.215 1.095"], "saddle 4": ["O 2.199 -0.730 0.505", "Si 1.945 -1.410 -0.948", "O 1.351 -0.424 -2.090", "Si 0.403 1.836 1.675", "F 0.902 -2.642 -0.748", "O -1.018 -1.127 1.646", "O -2.107 -1.055 -0.513", "O -0.887 1.018 -1.581", "H 1.543 -0.095 0.912", "H 3.198 -1.997 -1.428", "H 0.540 0.127 -1.939", "H -0.202 2.635 0.519", "H -0.374 2.488 2.802", "H 1.702 2.609 1.800", "H -0.402 -1.878 1.688", "H -1.586 -1.116 0.543", "H -0.440 -0.286 1.683", "H -1.730 -0.244 -0.975", "H -3.060 -0.901 -0.395", "H -0.686 1.653 -0.861", "H -1.291 1.538 -2.295"], "intermediate 3": ["O 0.166 -0.949 -0.384", "Si 0.127 0.824 -1.293", "O 0.055 1.507 0.252", "Si -1.868 0.107 -2.312", "F 0.163 2.340 -2.096", "O -1.750 -1.375 1.432", "O 1.707 0.766 2.331", "O 2.462 -1.389 0.862", "H -0.542 -1.112 0.303", "H 1.459 0.417 -1.791", "H -0.021 2.474 0.237", "H -1.558 -0.815 -3.442", "H -2.657 1.241 -2.866", "H -2.744 -0.637 -1.365", "H 2.370 1.465 2.444", "H -1.708 -0.705 2.133", "H -2.601 -1.216 0.993", "H 2.467 -2.200 1.393", "H 1.115 1.087 1.608", "H 2.317 -0.649 1.506", "H 1.041 -1.182 0.053"]}, "run_times": ["search by a learned potential (OrbMol-v2) plus a model of solvation, 2 runs (11 to 21 atoms): 238 to 1,505 s each on 16 vCPUs (AMD EPYC).", "convergence of saddles, with the descents to their ends, by B3LYP-D4 in C-PCM water, in PySCF, 6 runs (21 atoms): 279 to 1,083 s each on 8 vCPUs (AMD EPYC).", "relaxation of the lowest candidates by B3LYP-D4 in C-PCM water, in PySCF, 7 runs (21 atoms): 62 to 297 s each on 8 vCPUs (AMD EPYC, Intel Xeon).", "vibrations by B3LYP-D4 in C-PCM water, in PySCF, 10 runs (21 atoms): 254 to 496 s each on 16 vCPUs (AMD EPYC, Intel Xeon).", "search by a learned potential (OrbMol-v2) plus a model of solvation, 4 runs (2 to 10 atoms): 11 to 215 s each on 4 vCPUs (AMD EPYC).", "relaxation of the lowest candidates by B3LYP-D4 in C-PCM water, in PySCF, 5 runs (2 to 11 atoms): 12 to 117 s each on 4 vCPUs (AMD EPYC).", "vibrations by B3LYP-D4 in C-PCM water, in PySCF, 5 runs (2 to 11 atoms): 7 to 141 s each on 4 vCPUs (AMD EPYC).", "def2-TZVPD single points in PySCF, in four functionals in SMD water, and in ωB97M-V also in C-PCM and a vacuum, 14 runs (2 to 21 atoms): 11 to 437 s each on 4 vCPUs (AMD EPYC)."]}